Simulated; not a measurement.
{"formula": "Sr2SiO4", "space_group": "Pnma", "property": "Raman spectrum", "method": {"name": "harmonic modes at Γ, from force constants, Born charges and Raman tensors by perturbation theory in r²SCAN, with Placzek's formula for a powder's areas at 532 nm and 300 K, off resonance", "program": "The DFT code, with our own scripts for the modes, their symmetries and their areas", "known_error": "In our tests on 40 insulators, half of 110 measured Raman lines were met within 1.4%, and nine in ten within 7%; none of those crystals had an imaginary mode at Γ."}, "notes": ["Strongest means of largest area. Widths aren't calculated, and a narrow line may stand taller.", "A mode whose frequency is imaginary or zero has no Raman strength.", "Only a few kinds of bond are examined in naming a mode's motion, so it may also stretch others.", "A negative frequency is an imaginary one.", "Wavevectors q are in the reciprocal axes of the conventional cell.", "The remaining notes are on the crystal's structure and ground state.", "A real form can lie above another if it is made at high pressure or temperature. DFT can also misrank two forms, as r²SCAN puts rutile above anatase, and hcp Co above bcc.", "The gap in r²SCAN is typically 20 to 30% too narrow, by our tests."], "caution": "Some of these results are doubtful; see the notes after them.", "structure": {"cell": {"a": 7.075, "b": 5.603, "c": 9.818}, "sites": [["Sr", "4c", 0.0036, 0.25, 0.1964], ["Sr", "4c", 0.3449, 0.25, 0.925], ["Si", "4c", 0.2788, 0.25, 0.5796], ["O", "4c", 0.0072, 0.25, 0.9262], ["O", "4c", 0.1838, 0.25, 0.4263], ["O", "8d", 0.1986, 0.0121, 0.6553]], "relaxed_in": "r²SCAN", "starting_structure": "a calculated one from the Materials Project"}, "values": {"lines_allowed_by_symmetry": 42, "strongest_line_cm-1": null, "strongest_line_percent_of_area": null, "strongest_line_efficiency_1e-9_per_cm_per_sr": null, "total_efficiency_1e-9_per_cm_per_sr": null, "lines": [{"frequency_cm-1": -58, "symmetry": "B3g", "area_percent_of_strongest": null, "kinetic_energy_and_motion": "O 97%; turns SiO₄ groups"}, {"frequency_cm-1": 71, "symmetry": "Ag", "area_percent_of_strongest": null, "kinetic_energy_and_motion": "O 49%, Sr 46%"}, {"frequency_cm-1": 75, "symmetry": "B1g", "area_percent_of_strongest": null, "kinetic_energy_and_motion": "Sr 71%, O 28%"}, {"frequency_cm-1": 83, "symmetry": "B1g", "area_percent_of_strongest": null, "kinetic_energy_and_motion": "Sr 58%, O 35%"}, {"frequency_cm-1": 83, "symmetry": "B3g", "area_percent_of_strongest": null, "kinetic_energy_and_motion": "Sr 76%, O 24%"}, {"frequency_cm-1": 85, "symmetry": "B2g", "area_percent_of_strongest": null, "kinetic_energy_and_motion": "Sr 95%"}, {"frequency_cm-1": 93, "symmetry": "Ag", "area_percent_of_strongest": null, "kinetic_energy_and_motion": "Sr 88%"}, {"frequency_cm-1": 110, "symmetry": "B3g", "area_percent_of_strongest": null, "kinetic_energy_and_motion": "Sr 97%"}, {"frequency_cm-1": 128, "symmetry": "Ag", "area_percent_of_strongest": null, "kinetic_energy_and_motion": "Sr 97%"}, {"frequency_cm-1": 136, "symmetry": "B2g", "area_percent_of_strongest": null, "kinetic_energy_and_motion": "Sr 92%"}, {"frequency_cm-1": 139, "symmetry": "B1g", "area_percent_of_strongest": null, "kinetic_energy_and_motion": "O 66%, Sr 32%; turns SiO₄ groups"}, {"frequency_cm-1": 143, "symmetry": "Ag", "area_percent_of_strongest": null, "kinetic_energy_and_motion": "Sr 79%"}, {"frequency_cm-1": 163, "symmetry": "B3g", "area_percent_of_strongest": null, "kinetic_energy_and_motion": "O 73%; shifts SiO₄ groups"}, {"frequency_cm-1": 166, "symmetry": "Ag", "area_percent_of_strongest": null, "kinetic_energy_and_motion": "Sr 64%, O 32%"}, {"frequency_cm-1": 174, "symmetry": "B2g", "area_percent_of_strongest": null, "kinetic_energy_and_motion": "Sr 93%"}, {"frequency_cm-1": 177, "symmetry": "B1g", "area_percent_of_strongest": null, "kinetic_energy_and_motion": "O 57%, Sr 29%; shifts SiO₄ groups"}, {"frequency_cm-1": 181, "symmetry": "B2g", "area_percent_of_strongest": null, "kinetic_energy_and_motion": "Sr 46%, O 44%"}, {"frequency_cm-1": 195, "symmetry": "B2g", "area_percent_of_strongest": null, "kinetic_energy_and_motion": "O 79%; turns SiO₄ groups"}, {"frequency_cm-1": 207, "symmetry": "B3g", "area_percent_of_strongest": null, "kinetic_energy_and_motion": "O 76%"}, {"frequency_cm-1": 219, "symmetry": "Ag", "area_percent_of_strongest": null, "kinetic_energy_and_motion": "O 74%, Si 19%; shifts SiO₄ groups"}, {"frequency_cm-1": 222, "symmetry": "B1g", "area_percent_of_strongest": null, "kinetic_energy_and_motion": "O 86%; turns SiO₄ groups"}, {"frequency_cm-1": 230, "symmetry": "B2g", "area_percent_of_strongest": null, "kinetic_energy_and_motion": "Sr 48%, O 38%"}, {"frequency_cm-1": 249, "symmetry": "Ag", "area_percent_of_strongest": null, "kinetic_energy_and_motion": "O 66%, Si 19%; shifts SiO₄ groups"}, {"frequency_cm-1": 269, "symmetry": "B2g", "area_percent_of_strongest": null, "kinetic_energy_and_motion": "O 67%, Si 28%; shifts SiO₄ groups"}, {"frequency_cm-1": 358, "symmetry": "Ag", "area_percent_of_strongest": null, "kinetic_energy_and_motion": "O 97%; bends SiO₄ groups"}, {"frequency_cm-1": 365, "symmetry": "B1g", "area_percent_of_strongest": null, "kinetic_energy_and_motion": "O 100%; bends SiO₄ groups"}, {"frequency_cm-1": 378, "symmetry": "B3g", "area_percent_of_strongest": null, "kinetic_energy_and_motion": "O 99%; bends SiO₄ groups"}, {"frequency_cm-1": 386, "symmetry": "B2g", "area_percent_of_strongest": null, "kinetic_energy_and_motion": "O 97%; bends SiO₄ groups"}, {"frequency_cm-1": 498, "symmetry": "Ag", "area_percent_of_strongest": null, "kinetic_energy_and_motion": "O 73%, Si 26%; bends SiO₄ groups"}, {"frequency_cm-1": 503, "symmetry": "B2g", "area_percent_of_strongest": null, "kinetic_energy_and_motion": "O 74%, Si 24%; bends SiO₄ groups"}, {"frequency_cm-1": 505, "symmetry": "B3g", "area_percent_of_strongest": null, "kinetic_energy_and_motion": "O 73%, Si 27%; bends SiO₄ groups"}, {"frequency_cm-1": 508, "symmetry": "B1g", "area_percent_of_strongest": null, "kinetic_energy_and_motion": "O 72%, Si 26%; bends SiO₄ groups"}, {"frequency_cm-1": 541, "symmetry": "Ag", "area_percent_of_strongest": null, "kinetic_energy_and_motion": "O 73%, Si 24%; bends SiO₄ groups"}, {"frequency_cm-1": 552, "symmetry": "B2g", "area_percent_of_strongest": null, "kinetic_energy_and_motion": "O 78%, Si 19%; bends SiO₄ groups"}, {"frequency_cm-1": 847, "symmetry": "Ag", "area_percent_of_strongest": null, "kinetic_energy_and_motion": "O 84%, Si 16%; stretches Si–O"}, {"frequency_cm-1": 851, "symmetry": "B2g", "area_percent_of_strongest": null, "kinetic_energy_and_motion": "O 90%; stretches Si–O"}, {"frequency_cm-1": 882, "symmetry": "Ag", "area_percent_of_strongest": null, "kinetic_energy_and_motion": "O 72%, Si 28%; stretches Si–O"}, {"frequency_cm-1": 894, "symmetry": "B2g", "area_percent_of_strongest": null, "kinetic_energy_and_motion": "O 66%, Si 34%; stretches Si–O antisymmetrically"}, {"frequency_cm-1": 921, "symmetry": "B3g", "area_percent_of_strongest": null, "kinetic_energy_and_motion": "O 56%, Si 44%; stretches Si–O antisymmetrically"}, {"frequency_cm-1": 921, "symmetry": "B1g", "area_percent_of_strongest": null, "kinetic_energy_and_motion": "O 56%, Si 44%; stretches Si–O antisymmetrically"}, {"frequency_cm-1": 960, "symmetry": "Ag", "area_percent_of_strongest": null, "kinetic_energy_and_motion": "O 55%, Si 45%; stretches Si–O antisymmetrically"}, {"frequency_cm-1": 978, "symmetry": "B2g", "area_percent_of_strongest": null, "kinetic_energy_and_motion": "O 55%, Si 45%; stretches Si–O antisymmetrically"}], "optical_modes_by_where_symmetry_allows_them": {"Raman": "13Ag + 8B1g + 13B2g + 8B3g", "infrared": "12B1u + 7B2u + 12B3u", "neither Raman nor infrared": "8Au"}, "mean_electronic_permittivity": 3.1}, "ground_state": {"method": "r²SCAN", "program": "dft", "energy_above_hull_meV_per_atom": 6, "magnetic_order": "none"}, "notes_on_the_results": {"notes": ["By the unsettled areas, the line of largest area above 50 cm⁻¹, at 847 cm⁻¹ and of symmetry Ag, has an efficiency of 26.5 × 10⁻⁹ per cm and steradian, and 24% of the area of all the lines above 50 cm⁻¹. Together, they have 109 × 10⁻⁹ per cm and steradian.", "No strongest line or area counts as a value, since the structure is unstable as calculated.", "In the vibration at 847 cm⁻¹, with the largest move of an atom taken as 0.1 Å, the first-order changes of length include +0.01 to +0.14 Å for Si–O (1.62 to 1.65 Å long, and changing most at 1.65) and −0.10 to +0.02 Å for Sr–O (2.39 to 2.81 Å long, and changing most at 2.59).", "For the three strongest lines by the unsettled areas, the sites with at least 15% of the kinetic energy are: O2 (58%) and Si (16%) in the Ag line at 847 cm⁻¹; O3 (53%) and Si (28%) in the Ag line at 882 cm⁻¹; Sr2 (85%) in the Ag line at 93 cm⁻¹. An element's sites are numbered in the structure's order.", "An imaginary frequency means that in r²SCAN the crystal would distort along that vibration. Moving the atoms along the vibration at 58i cm⁻¹ would lower the space group to P2_1/c.", "An imaginary mode, Au at 39i cm⁻¹, isn't Raman-active, and so isn't among the lines.", "Its harmonic spectrum, by frozen waves, has a mode of 61i cm⁻¹ at q = (1/2, 0, 0), so the crystal may distort at 0 K, and all of this is for the undistorted structure.", "The remaining notes are on the crystal's structure and ground state.", "The crystal lies 6 meV per atom above another structure of this formula, one from the Materials Project in space group P2_1/c."]}, "run_times": {"this_property": ["r²SCAN DFPT Γ-point phonons, permittivity and Born charges with their ground state (28 atoms, 24 k-points, further k-points of its own for the field's response): 59 s on 16 vCPUs (AMD EPYC).", "r²SCAN DFPT Raman tensors and χ⁽²⁾ with their ground state (28 atoms, 18 k-points, 48-point k-mesh for the density and further k-points of its own for the field's response): 65 s on 16 vCPUs (AMD EPYC).", "Together these used 33 vCPU-minutes."]}}